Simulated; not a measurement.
{"formula": "KEuPSe4", "space_group": "P2_1/m", "property": "the gap and the moments in a hybrid functional", "method": {"name": "a hybrid functional, starting from the crystal as relaxed in r²SCAN+rVV10", "program": "our DFT code", "settings": {"hybrid": "B3LYP"}, "run_in": "B3LYP", "as_run": ["Our DFT code calculated the crystal as relaxed in r²SCAN+rVV10, with no atom moved and in its magnetic order, in B3LYP, which has 20% exact exchange at every range, with parameters fitted to molecules."], "in_general": "Bands and any moments are made self-consistent in the hybrid from the ground state's magnetic order, with atoms held and without spin–orbit coupling. The less a crystal screens, the more exact exchange it needs. In our tests against 125 nonmagnetic solids' measured gaps, HSE06 was mostly nearer where PBE0 gave under 5 eV, which averaged 0.5 too wide. PBE0 was nearer above. Beyond 6.5 eV both fell short. Our DFT code gives the levels and the moments, and our own scripts find the band edges among them.", "caveats": ["With divalent europium a hybrid's gap can depend on the code. In HSE06, on the same structures of 18 such crystals, VASP's gap was 6 to about 75% narrower than that of our DFT code, with a median of 13%. The difference was mostly about 0.2 eV, so it matters most in narrow gaps. Our DFT code is probably nearer to HSE06's own result, since its all-electron and PAW gaps agreed within 3% in three such crystals, though no independent code has confirmed that."]}, "notes": ["Our DFT code calculated the crystal as relaxed in r²SCAN+rVV10, with no atom moved and in its magnetic order, in B3LYP, which has 20% exact exchange at every range, with parameters fitted to molecules."], "structure": {"cell": {"a": 6.797, "b": 6.902, "c": 8.912, "beta": 107.77}, "sites": [["K", "2e", 0.2266, 0.25, 0.4308], ["Eu", "2e", 0.2715, 0.25, 0.9512], ["P", "2e", 0.702, 0.25, 0.8044], ["Se", "2e", 0.8787, 0.25, 0.0586], ["Se", "2e", 0.9021, 0.25, 0.6514], ["Se", "4f", 0.4938, 0.5042, 0.7583]], "relaxed_in": "r²SCAN+rVV10", "starting_structure": "a measured one from the Crystallography Open Database"}, "values": {"band_gap_by_B3LYP_in_eV": 1.74}, "notes_on_the_results": {"notes": ["Band gap (B3LYP): 1.74 eV, indirect. The least direct gap is 1.76 eV. That is in the zone of the magnetic cell, which is twice as large as the crystal's primitive cell and folds its bands. r²SCAN+rVV10's own gap is 0.16 eV, and direct. With divalent europium this gap depends on the code: VASP's is usually narrower than our DFT code's.", "Moments in B3LYP: Eu 6.90 (6.83 before) μB, with a net moment of 0.00 μB per formula unit."]}, "run_times": {"this_calculation": ["Our DFT code, B3LYP single point (28 atoms, 9 k-points, spin-polarised): 47 s on 32 vCPUs (AMD EPYC).", "Our DFT code, B3LYP single point with band energies, 2 runs (28 atoms, 9 k-points, spin-polarised): 86 s (bands at 8 k-points) and 2.9 min (bands at 9 k-points) on 32 vCPUs (AMD EPYC).", "Together these used 2.7 vCPU-hours."]}}